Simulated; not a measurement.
{"formula": "CuInP2S6", "space_group": "Cc", "property": "dielectric response", "method": {"name": "r²SCAN perturbation theory for the field, and r²SCAN+rVV10 finite displacements for the vibrations, at 0 K", "program": "dft", "known_error": "In our tests against measurements, in r²SCAN, electronic permittivities over 5, in transition metals' compounds, were typically 16% too high (12 crystals), and static ones under 20 in those compounds were 13% off (10, mostly measured at room temperature)."}, "notes": ["Our six compounds of Cu had electronic permittivities 15 to 38% too high.", "The indices and the reflectance, at normal incidence, hold well below the gap and above the vibrations, and the polarisability is by Clausius and Mossotti's relation. A single permittivity is a mean over directions, and the single index and the reflectance follow from the mean electronic permittivity. The principal indices are listed lowest first, and the birefringence is their spread.", "Tensors have x along a and y in the plane of a and b, and a Born tensor is that of the atom at its site's listed position, with a row for each direction of the field. An element's sites are numbered in the structure's order.", "The listed frequencies are harmonic, at Γ and transverse, with each degenerate set given once. Stability away from Γ wasn't calculated.", "The static permittivity is for a cell that keeps its shape, so it leaves out any part from a piezoelectric strain.", "The remaining notes are on the crystal's structure and ground state.", "r²SCAN+rVV10 puts Cu's and Ag's filled d levels too high, so such a compound's gap is typically 0.6 to 1.1 eV too narrow, and can close."], "structure": {"cell": {"a": 6.092, "b": 10.552, "c": 13.259, "beta": 98.86}, "sites": [["Cu", "4a", 0, 0.0852, 0], ["In", "4a", 0.0405, 0.2483, 0.6358], ["P", "4a", 0.0101, 0.418, 0.0356], ["P", "4a", 0.0626, 0.4172, 0.206], ["S", "4a", 0.1343, 0.4137, 0.4914], ["S", "4a", 0.1741, 0.0971, 0.4891], ["S", "4a", 0.1786, 0.2659, 0.9888], ["S", "4a", 0.396, 0.4245, 0.2485], ["S", "4a", 0.4016, 0.073, 0.2442], ["S", "4a", 0.4282, 0.2469, 0.7451]], "relaxed_in": "r²SCAN+rVV10", "starting_structure": "a calculated one from the Open Quantum Materials Database"}, "values": {"static_permittivity": 9.75, "electronic_permittivity": 6.43, "ionic_permittivity": 3.32, "refractive_index": 2.54, "principal_refractive_indices": [2.165, 2.699, 2.706], "birefringence": 0.541, "reflectance_below_the_gap": 0.189, "electronic_polarisability_Å3_per_formula_unit": 32.4, "static_permittivity_tensor": [[11.6, 0, 0.1], [0, 11.6, 0], [0.1, 0, 6.12]], "electronic_permittivity_tensor": [[7.32, 0, 0.02], [0, 7.28, 0], [0.02, 0, 4.69]], "born_charges_e": [{"site": "Cu", "mean": 0.46, "tensor": [[0.33, 0.14, 0.1], [-0.15, 0.31, -0.02], [0.03, -0.01, 0.75]]}, {"site": "In", "mean": 3.42, "tensor": [[4.0, 0.35, -0.02], [-0.38, 4.0, 0.01], [-0.06, -0.05, 2.26]]}, {"site": "P1", "mean": 2.17, "tensor": [[2.8, 0.04, -0.04], [-0.04, 2.8, -0.02], [-0.02, -0.07, 0.9]]}, {"site": "P2", "mean": 2.23, "tensor": [[2.85, 0.73, 0], [-0.76, 2.87, 0], [0.14, 0.04, 0.98]]}, {"site": "S1", "mean": -1.27, "tensor": [[-0.8, 0.37, 0.4], [0.12, -2.23, 0.11], [0.23, -0.02, -0.79]]}, {"site": "S2", "mean": -1.28, "tensor": [[-2.11, 0.63, -0.12], [0.38, -0.95, -0.41], [-0.13, -0.16, -0.78]]}, {"site": "S3", "mean": -1.26, "tensor": [[-1.67, 0.61, -0.31], [0.88, -1.37, -0.26], [-0.1, -0.16, -0.73]]}, {"site": "S4", "mean": -1.53, "tensor": [[-2.39, 0.36, -0.18], [0.49, -1.23, -0.22], [-0.25, -0.19, -0.98]]}, {"site": "S5", "mean": -1.48, "tensor": [[-1.14, 0.22, 0.25], [0.36, -2.47, -0.01], [0.21, -0.06, -0.84]]}, {"site": "S6", "mean": -1.46, "tensor": [[-1.87, 0.76, -0.09], [0.67, -1.74, -0.19], [-0.06, -0.18, -0.76]]}], "infrared_active_frequencies_cm-1": [27, 27, 43, 55, 70, 71, 72, 74, 74, 103, 111, 115, 116, 118, 120, 155, 155, 157, 157, 164, 164, 192, 193, 196, 198, 217, 217, 219, 219, 234, 243, 272, 273, 283, 283, 288, 289, 305, 314, 327, 327, 327, 327, 370, 371, 445, 450, 533, 533, 534, 535, 544, 545, 574, 574, 580, 581], "permittivity_that_each_adds": [0.0, 0.0, 0.0, 0.2, 0.07, 0.11, 0.09, 0.14, 0.03, 0.14, 0.06, 0.1, 0.56, 0.47, 0.04, 0.03, 0.02, 0.02, 0.02, 0.0, 0.01, 0.01, 0.1, 0.11, 0.02, 0.0, 0.02, 0.0, 0.03, 0.0, 0.0, 0.0, 0.01, 0.11, 0.01, 0.11, 0.01, 0.09, 0.0, 0.01, 0.02, 0.02, 0.01, 0.0, 0.0, 0.03, 0.0, 0.09, 0.03, 0.02, 0.09, 0.0, 0.01, 0.0, 0.11, 0.0, 0.11], "other_optical_frequencies_cm-1": [], "highest_polar_longitudinal_frequency_cm-1": 598}, "ground_state": {"method": "r²SCAN+rVV10", "program": "dft", "energy_above_hull_meV_per_atom": 1, "magnetic_order": "none"}, "notes_on_the_results": {"notes": ["Light that passes straight through the layers has indices of 2.699 and 2.706, which differ by 0.007.", "For a field straight across the layers the static permittivity is 6.12. Of the 3.32 that the ions add to the mean permittivity, 0.56 comes from the vibration at 116 cm⁻¹ (kinetic energy 53% S and 37% In) and 0.47 from that at 118 cm⁻¹ (55% S and 34% In). The lowest vibration that adds 0.1 or more is at 55 cm⁻¹ (83% Cu), and adds 0.20. The polar vibrations' mean frequency, weighted by what each adds and taken over inverse squares, is 111 cm⁻¹.", "The lowest optical vibration's kinetic energy is 42% S, 28% In, 17% Cu and 13% P, and the highest one's 61% P and 39% S."]}, "run_times": {"this_property": ["r²SCAN+rVV10 finite-difference Γ-point phonons with their ground state (20 atoms, 45 k-points): 16 s on one H100 GPU.", "r²SCAN DFPT permittivity and Born charges with their ground state (20 atoms, 45 k-points, further k-points of its own for the field's response): 1.7 min on 16 vCPUs (AMD EPYC).", "Together these used 27 vCPU-minutes and 16 s of an H100."]}}